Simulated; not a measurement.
{"formula": "SrIn2S4", "space_group": "Cccm", "property": "effective masses", "method": {"name": "r²SCAN+rVV10 without spin–orbit coupling or phonons, as the bare bands' conductivity masses, averaged over each edge's carriers at 300 K", "program": "The DFT code and BoltzTraP2 26.3.1", "known_error": "In our tests against HSE06 with spin–orbit coupling, r²SCAN's mean masses were 8% off for the electrons of 12 semiconductors and 13% off for the holes of nine, which were mostly too light."}, "notes": ["A carrier's mass is the harmonic mean over directions.", "The distance to the next band is the least at one k-point, among the states within 0.1 eV of the edge.", "Coordinates of k are in the reciprocal axes of the conventional cell.", "The remaining notes are on the crystal's structure and ground state.", "The gap in r²SCAN+rVV10 is typically 20 to 30% too narrow, by our tests."], "structure": {"cell": {"a": 6.543, "b": 10.41, "c": 10.543}, "sites": [["Sr", "4a", 0, 0, 0.25], ["In", "8l", 0.0034, 0.2772, 0], ["S", "8k", 0.25, 0.25, 0.1774], ["S", "8l", 0.2176, 0.9262, 0]], "relaxed_in": "r²SCAN+rVV10", "starting_structure": "a calculated one from the Open Quantum Materials Database"}, "values": {"electron_mass_mₑ": 0.31, "electron_masses_by_direction_mₑ": {"along a": 0.2, "along c": 0.42, "along b": 0.44}, "electron_density_of_states_mass_mₑ": 0.32, "effective_density_of_conduction_states_at_300_K_per_cm3": 4.6e+18, "conduction_bottom_at": "Γ", "distance_to_the_next_conduction_band_eV": 0.86, "hole_mass_mₑ": 1.1, "hole_masses_by_direction_mₑ": {"along b": 0.69, "along c": 1.4, "along a": 1.6}, "hole_density_of_states_mass_mₑ": 2.2, "effective_density_of_valence_states_at_300_K_per_cm3": 8.4e+19, "valence_top_at": "near k = (0, 0, 0.33)", "distance_to_the_next_valence_band_eV": 0.0}, "ground_state": {"method": "r²SCAN+rVV10", "program": "dft", "energy_above_hull_meV_per_atom": 16, "magnetic_order": "none"}, "notes_on_the_results": {"notes": ["The remaining notes are on the crystal's structure and ground state.", "The crystal lies 16 meV per atom above another structure of this formula, a measured one (COD 8104369) in space group Fddd."]}, "run_times": {"this_property": ["r²SCAN+rVV10 single point with band energies, 6 runs (14 atoms, 32 k-points): from 11 s (bands at 32 k-points) to 19 s (bands at 320 k-points) on 16 vCPUs (AMD EPYC), summing to 91 s.", "r²SCAN+rVV10 single point with band energies (14 atoms, 32 k-points, bands at 1 k-point): 9 s on 4 vCPUs (AMD EPYC).", "BoltzTraP2, band interpolation and Boltzmann transport (14 atoms, 6 bands, 710 irreducible k-points): 17 s on 4 vCPUs (AMD EPYC).", "Together these used 26 vCPU-minutes."]}}